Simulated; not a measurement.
{"what": "The passage of one Cr atom through monolayer 1H-MoS₂ with no defect.", "series": ["Metals through monolayer 1H-MoS₂ with no defect (the metal changes)", "Cr through monolayer 1H-MoS₂ with no defect, under biaxial tension (the strain changes)", "Cr through openings in monolayer 1H-MoS₂ (the opening changes)", "Cr through sheets with no defect (the sheet changes)"], "method": "Plane-wave PAW DFT in our DFT code, with a smooth cutoff about 480 eV, Gaussian smearing of 0.01 eV, a dipole correction and a search for lower electronic states at each minimum and top. Structures, and every value that names no other method, are from r²SCAN+rVV10 on Γ alone, at its own lattice constant. The values of HSE06+rVV10, rev-vdW-DF2, RPBE are single points at those structures, and not their own minima or saddles. HSE06's rVV10 has our DFT code's own fitted damping. RPBE has no dispersion. Each value under energies includes the change that r²SCAN+rVV10 gave on a Γ-centred 3×3 k-mesh. The periodic cell is neutral, with one guest, and the sheet free-standing, with no substrate, metal film or field. Energies are static, with no zero-point or thermal terms, and with collinear spin and no spin–orbit coupling.", "search": "The learned potential PET-MAD-S 1.6 proposed the structures: it dropped the atom on up to ten spots of each face (or of one, where they're alike) and put it at 16 random places in the sheet, all within 2.4 Å of the cell's middle, and relaxed 10 ways through, of which 1 had its minima relaxed in DFT. The minima and tops given here were then relaxed in r²SCAN+rVV10, with every atom free and the cell fixed, the tops by a climbing elastic band. The atom was also dropped on any of the usual sites that those lacked in r²SCAN+rVV10 itself. The path is the lowest over all those hops, which may be joined through copies by symmetry. Hops that looked far lower than the highest weren't climbed. No path was tried on which the atom stays behind in place of one of the sheet's, so a lower route may exist.", "lab_check": "The barriers are unchecked, as we found no measured one for a metal's passage through a known opening. Against related measurements, mostly on supported sheets or bulk crystals, r²SCAN+rVV10 missed two of our marks. Taking a top under the free atom's energy plus 0.3 eV as passable, it gave 4 of 5 reported outcomes (3 of them inferred with DFT's help), but not the only one that was blocked, Au at bilayer silica. For K on graphene it gave a binding 46% (0.46 eV) stronger, and a height just over 7% lower, than those on graphite, against marks of 25% and 7%. It met our marks on 6 bond lengths in graphene's holes (1.2% off on average; 4 are EXAFS fits of N-doped carbon powders) and on adatoms' sites and magnetism (5 of 6 right, but not Co's site).", "known_errors": "The search can miss a lower path or minimum. A second one, with other random starts and twice the effort, moved 5 of 58 random cases' barriers by over 0.1 eV: one down by 0.4 eV (53%), and four up by 8 to 14%. Another learned potential led DFT to a barrier over 0.1 eV lower in 2 of 27 (by 4 to 5%), and to such a deeper minimum in 1 of 28 (by 7% of its binding). Cells about twice as large moved 10 barriers by 0.05 eV on average (1.5% of their mean, but 45% of the smallest), and their binding energies by up to 7%, though the cases that depend most on the k-mesh weren't among them. In 4 cases VASP, on the same structures, differed by up to 0.02 eV in the barrier (at most 8%) and up to 0.13 eV in the binding energy (29% of that one).", "definitions": "A minimum counts if the guest has pulled none of the sheet's atoms from its place, or else only where no other was found. A landing is the lowest such one that an atom dropped from that side relaxed into, which can lie within the sheet, or at which the proposed paths stopped at over 2.1 Å from the middle on that side, if the way from there has the same top. A barrier is the path's top over that landing, so it leaves out the energy to get away again afterwards. The binding energy is the free atom's and the empty sheet's, less that of the deepest minimum that counts, which needn't lie on the path. A height is over the sheet's middle plane, as that lies about the atom. The solid metal is antiferromagnetic bcc Cr.", "empty_sheet": {"cell": "Mo27S54", "unstrained_lattice_constant_A": 3.172, "faces_are_alike": true, "widest_straight_channel_radius_to_the_nuclei_A": 1.83, "cell_moment_muB": {"r²SCAN+rVV10": 0.0, "HSE06+rVV10": 0.0, "rev-vdW-DF2": 0.0, "RPBE": 0.0}, "highest_filled_and_lowest_empty_level_from_the_upper_vacuum_eV": {"r²SCAN+rVV10": [-6.17, -4.39], "HSE06+rVV10": [-6.45, -4.27]}}, "free_atom_moment_muB": {"r²SCAN+rVV10": 6.0, "HSE06+rVV10": 6.0, "rev-vdW-DF2": 6.0, "RPBE": 6.0}, "outcome": "In r²SCAN+rVV10 the cell's moment is 6 μB at the upper landing and 0 at the top, so the barrier assumes that the spin changes freely on the way.", "energies": {"barrier_from_above_eV": {"r²SCAN+rVV10": 3.08, "HSE06+rVV10": 3.61, "rev-vdW-DF2": 2.16, "RPBE": 2.63}, "binding_energy_eV": {"r²SCAN+rVV10": 1.37, "HSE06+rVV10": 1.21, "rev-vdW-DF2": 1.38, "RPBE": 0.83}, "top_over_the_free_atom_eV": {"r²SCAN+rVV10": 1.71, "HSE06+rVV10": 2.4, "rev-vdW-DF2": 0.78, "RPBE": 1.8}, "deepest_minimum_over_the_solid_metal_eV": {"r²SCAN+rVV10": 2.38}, "top_over_the_solid_metal_eV": {"r²SCAN+rVV10": 5.46}}, "agreement": {"barrier_from_above": "The 4 functionals span 1.45 eV (47% of r²SCAN+rVV10's value), and agree on the sign.", "binding_energy": "The 4 functionals span 0.55 eV (40% of r²SCAN+rVV10's value), and agree on the sign.", "top_over_the_free_atom": "The 4 functionals span 1.62 eV (95% of r²SCAN+rVV10's value), and agree on the sign."}, "rates": {"about": "log₁₀ of the passages a second of an atom at the upper landing, by Arrhenius's law with an assumed, and not calculated, attempt frequency of 10¹³ per second. It leaves out getting away on the far side, and the atom's leaving by easier ways.", "at_100_C": {"r²SCAN+rVV10": -28.6, "HSE06+rVV10": -35.8, "rev-vdW-DF2": -16.2, "RPBE": -22.5, "spread_in_decades": 19.6}, "at_400_C": {"r²SCAN+rVV10": -10.1, "HSE06+rVV10": -14.0, "rev-vdW-DF2": -3.2, "RPBE": -6.7, "spread_in_decades": 10.9}}, "landing_from_above": {"height_A": 3.09, "nearest_neighbours_A": {"S": [2.41, 2.41, 2.41], "Mo": [3.09]}, "guest_hirshfeld_moment_muB": 4.59, "guest_bader_charge_e": 0.75, "largest_move_of_a_sheet_atom_A": 0.07, "cell_moment_muB": {"r²SCAN+rVV10": 6.0, "HSE06+rVV10": 6.0, "rev-vdW-DF2": 6.0, "RPBE": 6.0}, "highest_filled_and_lowest_empty_level_from_the_upper_vacuum_eV": {"r²SCAN+rVV10": [-4.38, -4.21], "HSE06+rVV10": [-4.35, -3.94]}}, "top_of_the_path": {"height_A": 0.62, "nearest_neighbours_A": {"S": [2.16, 2.27, 2.34, 2.38], "Mo": [2.17, 2.3, 2.54]}, "guest_hirshfeld_moment_muB": 0.51, "guest_bader_charge_e": 0.91, "sheet_bonds_opened": ["Mo–S from 2.40 to 3.54 Å"], "largest_move_of_a_sheet_atom_A": 0.71, "cell_moment_muB": {"r²SCAN+rVV10": 0.0, "HSE06+rVV10": 2.0, "rev-vdW-DF2": 0.0, "RPBE": 0.0}, "highest_filled_and_lowest_empty_level_from_the_upper_vacuum_eV": {"r²SCAN+rVV10": [-5.79, -5.1], "HSE06+rVV10": [-6.19, -5.14]}, "energy_of_bending_the_sheet_alone_eV": 4.84}, "path": {"about": "From above to below, in r²SCAN+rVV10, without the finer mesh. Energies count from the landing from above, and the images' include the smearing's entropy.", "steps": [{"minimum_eV": 0.0, "height_A": 3.09, "nearest_neighbours_A": {"S": [2.41, 2.41, 2.41], "Mo": [3.09]}}, {"hop": "climbed", "top_eV": 0.26, "images_height_A": [3.09, 3.22, 3.37, 3.38, 3.32, 3.19], "images_eV": [0.0, 0.09, 0.24, 0.26, 0.22, 0.15], "images_cell_moment_muB": [6.0, 6.0, 6.0, 6.0, 6.0, 6.0]}, {"minimum_eV": 0.15, "height_A": 3.19, "nearest_neighbours_A": {"S": [2.46, 2.46, 2.46]}}, {"hop": "climbed", "top_eV": 1.31, "images_height_A": [3.19, 2.71, 2.42, 2.14, 1.89, 2.16], "images_eV": [0.15, 0.5, 0.87, 1.31, 1.3, 1.23], "images_cell_moment_muB": [6.0, 4.0, 4.0, 2.0, 2.0, 2.0]}, {"minimum_eV": 1.23, "height_A": 2.16, "nearest_neighbours_A": {"S": [2.04, 2.46, 2.47], "Mo": [2.74, 2.75]}}, {"hop": "climbed", "top_eV": 3.04, "images_height_A": [2.16, 1.89, 1.42, 0.95, 0.62, 0.21, -0.0], "images_eV": [1.23, 1.29, 1.65, 2.73, 3.04, 2.72, 2.48], "images_cell_moment_muB": [2.0, 2.0, 2.0, 0.0, 0.0, 0.0, 2.0]}, {"minimum_eV": 2.48, "height_A": -0.0, "nearest_neighbours_A": {"Mo": [2.28, 2.28, 2.28], "S": [2.34, 2.35, 2.35, 2.35, 2.35, 2.35]}}, {"hop": "a copy of another by symmetry", "top_eV": 3.04, "images_height_A": [0.0, -0.21, -0.62, -0.95, -1.42, -1.89, -2.16], "images_eV": [2.48, 2.72, 3.04, 2.73, 1.65, 1.29, 1.23], "images_cell_moment_muB": [2.0, 0.0, 0.0, 0.0, 2.0, 2.0, 2.0]}, {"minimum_eV": 1.23, "height_A": -2.16, "nearest_neighbours_A": {"S": [2.04, 2.46, 2.47], "Mo": [2.74, 2.75]}}, {"hop": "a copy of another by symmetry", "top_eV": 1.31, "images_height_A": [-2.16, -1.89, -2.14, -2.42, -2.71, -3.19], "images_eV": [1.23, 1.3, 1.31, 0.87, 0.5, 0.15], "images_cell_moment_muB": [2.0, 2.0, 2.0, 4.0, 4.0, 6.0]}, {"minimum_eV": 0.15, "height_A": -3.19, "nearest_neighbours_A": {"S": [2.46, 2.46, 2.46]}}, {"hop": "a copy of another by symmetry", "top_eV": 0.26, "images_height_A": [-3.19, -3.32, -3.38, -3.37, -3.22, -3.09], "images_eV": [0.15, 0.22, 0.26, 0.24, 0.09, 0.0], "images_cell_moment_muB": [6.0, 6.0, 6.0, 6.0, 6.0, 6.0]}, {"minimum_eV": 0.0, "height_A": -3.09, "nearest_neighbours_A": {"S": [2.41, 2.41, 2.41], "Mo": [3.09]}}]}, "structures": {"about": "Cartesian positions in Å, from r²SCAN+rVV10, of the guest and of 24 of the sheet's atoms about its way.", "cell": [[14.276, 8.242, 0.0], [-14.276, 8.242, 0.0], [0.0, 0.0, 17.0]], "empty": ["Mo 3.17 1.83 0.00", "S -3.17 3.66 1.56", "S -3.17 3.66 -1.56", "Mo 0.00 1.83 0.00", "S 1.59 0.92 1.56", "S 1.59 0.92 -1.56", "Mo -1.59 4.58 0.00", "S 0.00 3.66 1.56", "S 0.00 3.66 -1.56", "Mo 1.59 4.58 0.00", "S 3.17 3.66 1.56", "S 3.17 3.66 -1.56", "Mo -1.59 -0.92 0.00", "S 0.00 -1.83 1.56", "S 0.00 -1.83 -1.56", "Mo 1.59 -0.92 0.00", "Mo -4.76 -0.92 0.00", "S -3.17 -1.83 1.56", "S -3.17 -1.83 -1.56", "S -4.76 0.92 1.56", "S -4.76 0.92 -1.56", "Mo -3.17 1.83 0.00", "S -1.59 0.92 1.56", "S -1.59 0.92 -1.56"], "landing_from_above": ["Cr 0.00 1.83 3.12", "Mo 3.19 1.85 0.01", "S -3.19 3.68 1.57", "S -3.17 3.66 -1.55", "Mo 0.00 1.83 0.03", "S 1.63 0.89 1.61", "S 1.58 0.92 -1.53", "Mo -1.61 4.58 0.01", "S 0.00 3.71 1.61", "S 0.00 3.66 -1.53", "Mo 1.60 4.58 0.01", "S 3.19 3.67 1.57", "S 3.17 3.66 -1.55", "Mo -1.58 -0.93 0.01", "S 0.00 -1.85 1.57", "S 0.00 -1.83 -1.55", "Mo 1.58 -0.93 0.01", "Mo -4.76 -0.91 0.00", "S -3.18 -1.84 1.56", "S -3.16 -1.83 -1.56", "S -4.77 0.92 1.56", "S -4.75 0.92 -1.56", "Mo -3.19 1.85 0.01", "S -1.62 0.89 1.61", "S -1.58 0.92 -1.52"], "top_of_the_path": ["Cr -1.72 2.32 0.77", "Mo 3.30 1.80 0.01", "S -3.30 3.72 1.61", "S -3.21 3.79 -1.58", "Mo 0.41 1.67 0.18", "S 1.93 0.80 1.70", "S 1.73 0.84 -1.57", "Mo -1.63 4.76 0.07", "S 0.03 3.65 1.68", "S -0.03 3.59 -1.36", "Mo 1.59 4.57 0.05", "S 3.23 3.65 1.57", "S 3.16 3.65 -1.54", "Mo -1.53 -0.94 0.21", "S 0.11 -1.92 1.64", "S -0.01 -1.78 -1.45", "Mo 1.69 -0.95 0.05", "Mo -4.82 -0.89 -0.02", "S -3.24 -1.81 1.62", "S -3.10 -1.75 -1.47", "S -4.96 0.93 1.51", "S -4.97 0.80 -1.77", "Mo -3.64 1.88 -0.16", "S -1.14 0.67 2.04", "S -1.56 1.01 -1.16"]}, "run_times": ["relaxation with r²SCAN+rVV10 in our DFT code (3 atoms): 6 s on 8 vCPUs (AMD EPYC).", "starting structures, relaxed by the learned potential PET-MAD-S 1.6 (81 atoms): 48 s on 4 vCPUs (AMD EPYC).", "r²SCAN+rVV10 relaxations in our DFT code, with searches for lower electronic states, 10 runs (81 to 82 atoms): 88 to 735 s each on 16 vCPUs (AMD EPYC).", "a search for resting places and paths, by the learned potential PET-MAD-S 1.6 (82 atoms): 2,912 s on 8 vCPUs (AMD EPYC).", "r²SCAN+rVV10 climbing elastic band in our DFT code, with a search for lower electronic states at its top, 3 runs (82 atoms): 659 to 1,325 s each on 16 vCPUs (AMD EPYC).", "single points in our DFT code, with searches for lower electronic states, by r²SCAN+rVV10, rev-vdW-DF2, RPBE, 4 runs (1 to 82 atoms): 35 to 682 s each on 16 vCPUs (AMD EPYC).", "HSE06+rVV10 single point in our DFT code, started from r²SCAN+rVV10's, with searches for lower electronic states, 4 runs (1 to 82 atoms): 17 to 80 s each on one H200.", "single points in our DFT code, with searches for lower electronic states, by r²SCAN+rVV10 (81 atoms): 262 s on 16 vCPUs (AMD EPYC).", "r²SCAN+rVV10 relaxation of the solid metal in our DFT code (2 atoms): 10 s on 8 vCPUs (AMD EPYC)."]}